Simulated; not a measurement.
{"formula": "Y7SiS5", "space_group": "Cmcm", "property": "relaxed structure and formation energy", "method": {"name": "r²SCAN", "program": "dft", "known_error": "On compounds other than oxides and halides in our tests, it missed measured formation enthalpies by 0.06 eV per atom and volumes by 1.6% on average. Its competing phases and elements may have used any of our builds. Put on one zero, their energies agreed within 0.13 meV per atom in nine of ten, but about one magnetic run in fifty ended in another state."}, "notes": ["A learned potential took the relaxation's first steps, and DFT finished it. No distortion of lower symmetry was looked for, except any that an order of spins or orbitals brings, so the crystal may be unstable against one.", "The hull is built from a list of measured and predicted phases of these elements, in the same method. Most of those were relaxed by a learned potential and then loosely by DFT, which in a few left the potential's cell as it was.", "In our tests the cohesive energies of 22 transition metals missed by 0.4 eV per atom on average, and a compound carries its elements' errors in proportion.", "The states at the Fermi level are averaged over about 0.1 eV.", "A label such as Y1 counts that element's sites, in the structure's order.", "The formation energy is relative to hcp Y (ferromagnetic in r²SCAN, unlike the real metal; the moments lower that metal by about 40 meV per Y atom), diamond Si and orthorhombic S₈.", "Our list of phases has no other structure of this formula, so none was compared."], "structure": {"cell": {"a": 3.939, "b": 12.801, "c": 23.115}, "sites": [["Y", "4c", 0, 0.4661, 0.25], ["Y", "8f", 0, 0.0944, 0.615], ["Y", "8f", 0, 0.1865, 0.1784], ["Y", "8f", 0, 0.3616, 0.5371], ["Si", "4c", 0, 0.8045, 0.25], ["S", "4a", 0, 0, 0], ["S", "8f", 0, 0.2747, 0.0712], ["S", "8f", 0, 0.4527, 0.642]], "relaxed_in": "r²SCAN", "before_relaxation": {"source": "a calculated one from the Alexandria database", "space_group": "Cmcm", "cell": {"a": 3.942, "b": 12.828, "c": 23.168}, "sites": [["Y", "4c", 0, 0.4656, 0.25], ["Y", "8f", 0, 0.0933, 0.6145], ["Y", "8f", 0, 0.187, 0.1782], ["Y", "8f", 0, 0.3625, 0.537], ["Si", "4c", 0, 0.8043, 0.25], ["S", "4a", 0, 0, 0], ["S", "8f", 0, 0.2747, 0.0713], ["S", "8f", 0, 0.452, 0.6425]]}}, "values": {"formation_energy_eV_per_atom": -1.906, "energy_above_hull_meV_per_atom": 22, "cohesive_energy_eV_per_atom": 5.62, "band_gap_eV": 0.0, "states_at_fermi_level_per_eV_per_atom": 0.49, "unenhanced_sommerfeld_coefficient_mJ_per_K2_per_mol_of_atoms": 1.15, "density_g_per_cm3": 4.62, "volume_Å3_per_atom": 22.42, "magnetic_order": "none", "dimensions_of_bonding": 3, "is_polar": false, "nearest_neighbours_Å": {"Y–S": 2.69, "Y–Si": 2.86}, "neighbours": {"Y1": "2 S at 2.70 Å and 2 Si at 2.86 Å [YS₂Si₂, with angles of 87, 106 and 135°]", "Y2": "5 S (2 at 2.75, 2 at 2.78 and 1 at 2.92 Å) and 1 Si at 3.38 Å [YS₅ square pyramid]", "Y3": "3 S (1 at 2.72 and 2 at 2.79 Å), 2 Si at 2.98 Å and 1 Y at 3.31 Å", "Y4": "6 S at 2.69 to 2.78 Å [YS₆ octahedron]", "Si": "8 Y (2 at 2.86, 4 at 2.98 and 2 at 3.38 Å)", "S1": "6 Y (4 at 2.78 and 2 at 2.92 Å)", "S2 and S3": "6 Y at 2.69 to 2.79 Å"}, "shortest_distances_of_other_pairs_Å": {"Si–Si": 3.94}, "lowest_mixture_of_other_formulas": [{"formula": "Y4SiS3", "space_group": "I4/mmm", "share_of_atoms": 0.615, "formation_energy_eV_per_atom": -1.995, "structure_is_from": "the Materials Project"}, {"formula": "Y6S5", "space_group": "C2/m", "share_of_atoms": 0.339, "formation_energy_eV_per_atom": -2.068, "structure_is_from": "Alexandria"}, {"formula": "Y", "share_of_atoms": 0.046}], "energy_above_that_mixture_meV_per_atom": 22}, "notes_on_the_results": {"notes": ["Through its 2 to 6 S, each Y shares edges with 0 to 12 Y, and corners with 6 to 10 Y (Y–S–Y 85 to 180°). That count leaves out Si.", "No lower state came from starting with parallel or opposed spins."]}, "run_times": {"relaxation_and_ground_state": ["The learned potential PET-MAD, first guess at the structure, which DFT may not use (26 atoms): 18 s on 4 vCPUs (AMD EPYC).", "r²SCAN single point, 2 runs (26 atoms): 27 s (54 k-points, light settings) and 55 s (20 k-points, spin-polarised) on 4 vCPUs (AMD EPYC).", "r²SCAN single point, 13 runs: from 12 s (26 atoms, 96 k-points, light settings) to 60 s (52 atoms, 48 k-points, spin-polarised, light settings) on 16 vCPUs (AMD EPYC), summing to 6.2 min.", "r²SCAN relaxation, 2 runs (26 atoms): 37 s (216 k-points, 4 steps) and 41 s (80 k-points, 6 steps) on 16 vCPUs (AMD EPYC).", "r²SCAN single point with band energies (26 atoms, 80 k-points, bands at 90 k-points): 36 s on 16 vCPUs (AMD EPYC).", "Together these used 2.3 vCPU-hours."]}}